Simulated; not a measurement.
{"formula": "Sr4Ag2Mn3O8Se2", "space_group": "I4/mmm", "property": "relaxed structure and formation energy", "method": {"name": "r²SCAN", "program": "dft", "known_error": "On oxides and halides in our tests, it missed measured formation enthalpies by 0.07 eV per atom and volumes by 1% on average. Its competing phases and elements may have used any of our builds. Put on one zero, their energies agreed within 0.13 meV per atom in nine of ten, but about one magnetic run in fifty ended in another state."}, "notes": ["A learned potential took the relaxation's first steps, and DFT finished it. No distortion of lower symmetry was looked for, except any that an order of spins or orbitals brings, so the crystal may be unstable against one.", "The hull is built from a list of measured and predicted phases of these elements, in the same method. Most of those were relaxed by a learned potential and then loosely by DFT, which in a few left the potential's cell as it was.", "In our tests the cohesive energies of 22 transition metals missed by 0.4 eV per atom on average, and a compound carries its elements' errors in proportion.", "The states at the Fermi level are averaged over about 0.1 eV.", "A label such as Sr1 counts that element's sites, in the structure's order.", "Our list of phases has no other structure of this formula, so none was compared.", "Without a U, r²SCAN can turn an insulating oxide or halide with moments into a metal.", "r²SCAN can give a metal moments that are too large, or that the real one lacks, and can choose the wrong order."], "caution": "Some of these results are doubtful; see the notes after them.", "structure": {"cell": {"a": 3.909, "c": 36.598}, "sites": [["Ag", "4d", 0, 0.5, 0.25], ["Sr", "4e", 0, 0, 0.3454], ["Sr", "4e", 0, 0, 0.4496], ["Mn", "2a", 0, 0, 0], ["Mn", "4e", 0, 0, 0.104], ["O", "4c", 0, 0.5, 0], ["O", "4e", 0, 0, 0.0527], ["O", "8g", 0, 0.5, 0.1109], ["Se", "4e", 0, 0, 0.1964]], "relaxed_in": "r²SCAN", "before_relaxation": {"source": "a calculated one from the Open Quantum Materials Database", "space_group": "I4/mmm", "cell": {"a": 3.95, "c": 36.363}, "sites": [["Ag", "4d", 0, 0.5, 0.25], ["Sr", "4e", 0, 0, 0.3436], ["Sr", "4e", 0, 0, 0.4494], ["Mn", "2a", 0, 0, 0], ["Mn", "4e", 0, 0, 0.1066], ["O", "4c", 0, 0.5, 0], ["O", "4e", 0, 0, 0.0537], ["O", "8g", 0, 0.5, 0.114], ["Se", "4e", 0, 0, 0.1975]]}}, "values": {"formation_energy_eV_per_atom": -2.19, "energy_above_hull_meV_per_atom": 36, "cohesive_energy_eV_per_atom": 4.84, "band_gap_eV": 0.0, "states_at_fermi_level_per_eV_per_atom": 0.16, "unenhanced_sommerfeld_coefficient_mJ_per_K2_per_mol_of_atoms": 0.39, "density_g_per_cm3": 6.04, "volume_Å3_per_atom": 14.71, "magnetic_order": "ferromagnetic", "kind_of_order_is_decided_in_this_method": false, "net_moment_μB_per_formula_unit": 11.0, "dimensions_of_bonding": 3, "is_polar": false, "nearest_neighbours_Å": {"Mn–O": 1.88, "Sr–O": 2.53, "Ag–Ag": 2.76, "Ag–Se": 2.77}, "neighbours": {"Ag": "4 Ag at 2.76 Å and 4 Se at 2.77 Å", "Sr1": "4 O at 2.53 Å and 4 Se at 3.16 Å [SrO₄Se₄ square antiprism]", "Sr2": "12 O (4 at 2.69, 4 at 2.77 and 4 at 2.95 Å) [SrO₁₂ cuboctahedron]", "Mn1": "6 O (2 at 1.93 and 4 at 1.95 Å) [MnO₆ octahedron]", "Mn2": "5 O (1 at 1.88 and 4 at 1.97 Å), 8 Sr (4 at 3.33 and 4 at 3.39 Å) and 1 Se at 3.38 Å", "O1 and O2": "2 Mn at 1.88 to 1.95 Å (180° apart) and 4 Sr at 2.69 to 2.77 Å", "O3": "2 Mn at 1.97 Å (165° apart) and 4 Sr (2 at 2.53 and 2 at 2.95 Å)", "Se": "4 Ag at 2.77 Å, 4 Sr at 3.16 Å and 1 Mn at 3.38 Å"}, "shortest_distances_of_other_pairs_Å": {"Sr–Mn": 3.32, "Sr–Sr": 3.69, "Mn–Mn": 3.81}, "lowest_mixture_of_other_formulas": [{"formula": "SrMnO3", "space_group": "C222_1", "share_of_atoms": 0.526, "formation_energy_eV_per_atom": -2.631, "structure_is_from": "the Materials Project"}, {"formula": "Sr2Mn2O4Se", "space_group": "Pnma", "share_of_atoms": 0.237, "formation_energy_eV_per_atom": -2.454, "structure_is_from": "the Materials Project"}, {"formula": "SrSe", "space_group": "Fm-3m", "share_of_atoms": 0.105, "formation_energy_eV_per_atom": -2.376, "structure_is_from": "the Materials Project"}, {"formula": "Ag2Se", "space_group": "P2_12_12_1", "share_of_atoms": 0.079, "formation_energy_eV_per_atom": -0.132, "structure_is_from": "the Materials Project"}, {"formula": "Ag", "share_of_atoms": 0.053}], "energy_above_that_mixture_meV_per_atom": 36}, "notes_on_the_results": {"notes": ["Through its 4 Se, Ag shares edges with 4 Ag and 4 Sr, and corners with 4 Ag (Ag–Se–Ag 90°), 8 Sr and 4 Mn. Through its 4 O and 4 Se, Sr1 shares faces with 5 Sr and 4 Mn, edges with 4 Ag, and corners with 8 Ag and 8 Sr. Through its 12 O, Sr2 shares faces with 6 Sr and 8 Mn, and corners with 12 Sr. Through its 6 O, Mn1 shares faces with 8 Sr, and corners with 6 Mn (Mn–O–Mn 180°). Through its 5 O and 1 Se, Mn2 shares faces with 8 Sr, and corners with 4 Ag and 5 Mn (Mn–O–Mn 165 to 180°).", "The formation energy is relative to fcc Ag, fcc Sr (ferromagnetic in r²SCAN, unlike the real metal; the moments lower that metal by about 8 meV per Sr atom), antiferromagnetic δ-Mn (lower in r²SCAN than its usual form), O₂ molecules and trigonal Se.", "The magnetic order is undecided, since the lowest states are too close to rank with confidence.", "The Mn ions lie on a symmetry axis and, by a rough count from the net moment, may have their d level partly filled, and no run started from a Jahn–Teller distortion that alternates from ion to ion. So r²SCAN could have missed a gap that needs such a distortion, or an order of the orbitals or charges.", "Its electrons could fill whole bands, but these overlap the next by at least 0.74 eV."]}, "run_times": {"relaxation_and_ground_state": ["The learned potential PET-OMat, first guess at the structure, which DFT may not use (19 atoms): 10 s on 4 vCPUs (AMD EPYC).", "r²SCAN single point (19 atoms, 49 k-points, spin-polarised): 19 s on 4 vCPUs (Intel Xeon).", "r²SCAN single point, 14 runs (spin-polarised): from 8 s (19 atoms, 200 k-points, light settings) to 4.5 min (76 atoms, 144 k-points, light settings) on 16 vCPUs, summing to 12 min.", "r²SCAN relaxation, 4 runs (spin-polarised, 7 steps): from 18 s (19 atoms, 169 k-points) to 1.8 min (38 atoms, 70 k-points) on 16 vCPUs, summing to 3.4 min.", "r²SCAN single point with band energies, 5 runs (19 atoms, 324 k-points, spin-polarised): from 13 s (bands at 3 k-points) to 63 s (bands at 11 k-points) on 16 vCPUs, summing to 3.3 min.", "Together these used 4.9 vCPU-hours."]}}